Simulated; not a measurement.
{"formula": "K2Mn(SO4)2·2H2O", "space_group": "P-1", "property": "relaxed structure and formation energy", "method": {"name": "r²SCAN+U (U = 1.7 eV on Mn)", "program": "dft", "known_error": "On oxides and halides with a U in our tests, it missed measured formation enthalpies by 0.03 eV per atom and volumes by 1% on average. Its competing phases and elements may have used any of our builds. Put on one zero, their energies agreed within 0.13 meV per atom in nine of ten, but about one magnetic run in fifty ended in another state."}, "notes": ["The hull is built from a list of measured and predicted phases of these elements, in the same method. Most of those were relaxed by a learned potential and then loosely by DFT, which in a few left the potential's cell as it was.", "The energies of the metals with a U, and of O₂, F₂ and Cl₂, each have a shift that is fitted to measured formation enthalpies.", "The formation energy leaves out zero-point energy, which matters with so much hydrogen.", "A label such as K1 counts that element's sites, in the structure's order.", "The formation energy is relative to bcc K, Mn's fitted energy, H₂ molecules, orthorhombic S₈ and O₂'s fitted energy.", "Our list of phases has no other structure of this formula, so none was compared.", "In our tests on oxides of divalent Mn or Ni, the gap in r²SCAN with a U was mostly too narrow, by up to 1.8 eV.", "r²SCAN+U can choose the wrong magnetic order, or give one to a crystal that really has none."], "structure": {"cell": {"a": 6.543, "b": 7.312, "c": 10.693, "alpha": 72.76, "beta": 74.07, "gamma": 69.93}, "sites": [["K", "2i", 0.2102, 0.249, 0.0994], ["K", "2i", 0.2635, 0.733, 0.43], ["Mn", "2i", 0.2465, 0.0321, 0.7496], ["H", "2i", 0.1616, 0.4315, 0.7173], ["H", "2i", 0.2638, 0.6563, 0.8612], ["H", "2i", 0.3694, 0.6769, 0.7082], ["H", "2i", 0.3659, 0.3355, 0.7923], ["S", "2i", 0.2559, 0.7748, 0.075], ["S", "2i", 0.2679, 0.2274, 0.4138], ["O", "2i", 0.0746, 0.3693, 0.36], ["O", "2i", 0.1113, 0.8752, 0.1846], ["O", "2i", 0.142, 0.6585, 0.0417], ["O", "2i", 0.1903, 0.1068, 0.5468], ["O", "2i", 0.235, 0.7271, 0.7721], ["O", "2i", 0.2931, 0.3187, 0.729], ["O", "2i", 0.3087, 0.9327, 0.9558], ["O", "2i", 0.3929, 0.087, 0.323], ["O", "2i", 0.4165, 0.3324, 0.4255], ["O", "2i", 0.4646, 0.6446, 0.1184]], "relaxed_in": "r²SCAN+U (U = 1.7 eV on Mn)", "before_relaxation": {"source": "a measured one from the Crystallography Open Database", "space_group": "P-1", "cell": {"a": 6.574, "b": 7.332, "c": 10.7, "alpha": 72.89, "beta": 73.91, "gamma": 69.77}, "sites": [["K", "2i", 0.2094, 0.2512, 0.0997], ["K", "2i", 0.265, 0.734, 0.4267], ["Mn", "2i", 0.2475, 0.0274, 0.7495], ["H", "2i", 0.181, 0.409, 0.7205], ["H", "2i", 0.271, 0.668, 0.841], ["H", "2i", 0.335, 0.685, 0.718], ["H", "2i", 0.337, 0.327, 0.7836], ["S", "2i", 0.254, 0.7761, 0.0755], ["S", "2i", 0.2665, 0.2269, 0.4162], ["O", "2i", 0.0743, 0.3671, 0.363], ["O", "2i", 0.1087, 0.8808, 0.1824], ["O", "2i", 0.1417, 0.6583, 0.0441], ["O", "2i", 0.1894, 0.1053, 0.5476], ["O", "2i", 0.238, 0.7229, 0.7717], ["O", "2i", 0.2877, 0.3141, 0.7306], ["O", "2i", 0.3091, 0.9291, 0.9554], ["O", "2i", 0.3931, 0.089, 0.3244], ["O", "2i", 0.412, 0.3316, 0.4296], ["O", "2i", 0.4595, 0.6484, 0.1208]]}}, "values": {"formation_energy_eV_per_atom": -1.728, "energy_above_hull_meV_per_atom": 0, "band_gap_eV": 4.8, "gap_is_direct": false, "least_direct_gap_eV": 4.99, "density_g_per_cm3": 2.66, "volume_Å3_per_atom": 11.85, "magnetic_order": "antiferromagnetic", "kind_of_order_is_decided_in_this_method": true, "net_moment_μB_per_formula_unit": 0.0, "dimensions_of_bonding": 3, "is_polar": false, "nearest_neighbours_Å": {"H–O": 0.97, "S–O": 1.47, "Mn–O": 2.16, "K–O": 2.73}, "neighbours": {"K1": "9 O at 2.73 to 2.98 Å", "K2": "8 O at 2.76 to 3.17 Å [1 more O at 3.40 Å]", "Mn": "6 O at 2.16 to 2.22 Å [MnO₆ octahedron, angles 85 to 96°]", "H1 and H2": "1 O at 0.97 to 0.98 Å, facing 1 O at 1.88 to 1.91 Å (O–H···O 141 to 161°)", "H3 and H4": "1 O at 0.98 to 0.99 Å, facing 1 O at 1.70 to 1.71 Å (O–H···O 162 to 170°)", "S1 and S2": "4 O at 1.47 to 1.50 Å", "O1, O3 and O9": "1 S at 1.47 to 1.48 Å and 2 K at 2.76 to 2.98 Å", "O2, O7 and O8": "1 S at 1.49 to 1.50 Å, 1 Mn at 2.17 to 2.22 Å (S–O–Mn 131 to 135°) and 2 K at 2.73 to 2.94 Å", "O4": "1 S at 1.49 Å, 1 Mn at 2.18 Å (S–O–Mn 138°) and 2 K at 2.76 and 3.17 Å", "O5 and O6": "2 H at 0.97 to 0.99 Å (107 to 109° apart), 1 Mn at 2.16 to 2.20 Å and 1 K at 2.83 to 2.89 Å", "O10": "1 S at 1.48 Å and 1 K at 2.81 Å"}, "shortest_distances_of_other_pairs_Å": {"K–S": 3.37, "K–Mn": 3.92, "K–K": 3.96}, "lowest_mixture_of_other_formulas": [{"formula": "K2Mn(SO4)2·4H2O", "space_group": "P2_1/c", "share_of_atoms": 0.658, "formation_energy_eV_per_atom": -1.576, "structure_is_from": "the Materials Project"}, {"formula": "K2Mn2(SO4)3", "space_group": "P2_12_12_1", "share_of_atoms": 0.25, "formation_energy_eV_per_atom": -1.971, "structure_is_from": "the Materials Project"}, {"formula": "K2SO4", "space_group": "Pnma", "share_of_atoms": 0.092, "formation_energy_eV_per_atom": -2.132, "structure_is_from": "the Materials Project"}], "energy_above_that_mixture_meV_per_atom": -3}, "measured": ["Measured at an unlisted temperature: a = 6.574 Å, b = 7.332 Å, c = 10.700 Å, α = 72.89°, β = 73.91° and γ = 69.77° (Zeitschrift für Kristallographie 217, 242, 2002; COD 8103745). The relaxed volume is 0.7% smaller. In the measured cell, the relaxed fractional coordinates put every atom but H within 0.06 Å of its measured place, and every H within 0.27 Å. A measured place of H is often rough, above all where it was found with X-rays, which hardly see H and put it too near the atom that it is bonded to.", "Measured on K2Mn(SO4)2(H2O)2 (phase not stated): formation enthalpy -743.7 kcal/mol (298 K).", "Measured: volume 11.94 Å³/atom (diffraction)."], "notes_on_the_results": {"notes": ["DFT reaches this structure both by itself and after a learned potential has taken the relaxation's first steps. No distortion of lower symmetry was looked for, except any that an order of spins or orbitals brings, so the crystal may be unstable against one.", "Through its 6 O, Mn shares corners with 4 S. Through its 4 O, each S shares corners with 2 Mn. That count leaves out K.", "The relaxed crystal is itself among the listed phases, one from the Materials Project, and the Materials Project or the COD lists a sample in its space group.", "Occupations of the d shells' natural orbitals, out of 1 for each spin, with U = 1.7 eV on Mn: Mn, majority 1.00 × 3, 0.99 × 2 and minority 0.08, 0.07, 0.02 × 2, 0.01.", "The band gap is indirect, from the zone-boundary point k = (0.5, 0.5, 0) to Γ. The least direct gap lies at Γ. Here k is in the reciprocal axes of the conventional cell."]}, "run_times": {"relaxation_and_ground_state": ["The learned potential PET-OMat, first guess at the structure, which DFT may not use (38 atoms): 15 s on 4 vCPUs (Intel Xeon).", "r²SCAN+U single point, 26 runs (spin-polarised): from 8 s (38 atoms, 24 k-points, light settings) to 56 s (38 atoms, 90 k-points) on 16 vCPUs, summing to 7.8 min.", "r²SCAN+U relaxation, 2 runs (38 atoms, 18 k-points, spin-polarised, 8 steps): 22 to 25 s each on 16 vCPUs (AMD EPYC).", "r²SCAN+U single point with band energies, 2 runs (38 atoms, 90 k-points, spin-polarised): 78 s (bands at 37 k-points) and 2.2 min (bands at 114 k-points) on 16 vCPUs (AMD EPYC).", "Together these used 3.2 vCPU-hours."]}}